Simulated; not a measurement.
{"formula": "TlSH", "space_group": "Cmcm", "property": "relaxed structure and formation energy", "method": {"name": "r²SCAN", "program": "our DFT code", "known_error": "On compounds other than oxides and halides in our tests, it missed measured formation enthalpies by 0.06 eV per atom and volumes by 1.6% on average. Its competing phases and elements may have used any of our builds. Put on one zero, their energies agreed within 0.13 meV per atom in nine of ten, but about one magnetic run in fifty ended in another state."}, "notes": ["The values with spin–orbit coupling rest on a further run, with no atom moved. All the others leave it out. In our tests on six compounds, our DFT code and VASP differed by 0.01 eV per atom on average in the coupling's effect on the formation energy.", "The hull is built from a list of measured and predicted phases of these elements, in the same method. Most of those were relaxed by a learned potential and then loosely by DFT, which in a few left the potential's cell as it was.", "Without spin–orbit coupling, which lowers free atoms of Tl, Pb, Bi and Po, the cohesive energy is too high.", "The formation energy leaves out zero-point energy, which matters with so much hydrogen.", "The crystal's relaxation began in space group Ama2 with 6 atoms in the primitive cell, and ended within 0.03 Å of the higher symmetry of space group Cmcm.", "The formation energy is relative to hcp Tl, H₂ molecules and orthorhombic S₈.", "With spin–orbit coupling a gap in r²SCAN is usually too narrow, so it needn't be nearer the real one than the gap without."], "caution": "Some of these results are doubtful; see the notes after them.", "structure": {"cell": {"a": 4.745, "b": 6.572, "c": 8.579}, "sites": [["Tl", "4a", 0, 0, 0], ["H", "4c", 0, 0.4145, 0.25], ["S", "4c", 0, 0.6197, 0.25]], "relaxed_in": "r²SCAN", "before_relaxation": {"source": "a calculated one from the Open Quantum Materials Database", "space_group": "Ama2", "cell": {"a": 8.377, "b": 6.611, "c": 4.935}, "sites": [["Tl", "4a", 0, 0, 0], ["H", "4b", 0.25, 0.0786, 0.4928], ["S", "4b", 0.25, 0.3769, 0.9396]]}}, "values": {"formation_energy_eV_per_atom": -0.294, "energy_above_hull_meV_per_atom": 16, "cohesive_energy_eV_per_atom": 2.75, "band_gap_eV": 1.09, "gap_is_direct": false, "least_direct_gap_eV": 1.46, "density_g_per_cm3": 5.9, "volume_Å3_per_atom": 22.29, "magnetic_order": "none", "formation_energy_with_spin_orbit_eV_per_atom": -0.243, "band_gap_with_spin_orbit_eV": 0.79, "least_direct_gap_with_spin_orbit_eV": 1.32, "dimensions_of_bonding": 3, "is_polar": false, "nearest_neighbours_Å": {"H–S": 1.35, "Tl–S": 3.29}, "neighbours": {"Tl": "6 S at 3.29 Å [TlS₆ octahedron, angles 76 to 104°]", "H": "1 S at 1.35 Å, facing 2 S at 3.06 Å (S–H···S 129°, beyond van der Waals contact)", "S": "1 H at 1.35 Å and 6 Tl at 3.29 Å"}, "lowest_mixture_of_other_formulas": [{"formula": "H2S", "space_group": "Pbcm", "share_of_atoms": 0.5, "formation_energy_eV_per_atom": -0.171, "structure_is_from": "the Materials Project"}, {"formula": "Tl2S", "space_group": "P3", "share_of_atoms": 0.5, "formation_energy_eV_per_atom": -0.436, "structure_is_from": "the Materials Project"}], "energy_above_that_mixture_meV_per_atom": 9}, "notes_on_the_results": {"notes": ["DFT reaches this structure both by itself and after a learned potential has taken the relaxation's first steps. No distortion of lower symmetry was looked for, except any that an order of spins or orbitals brings, so the crystal may be unstable against one.", "Through its 6 S, Tl shares faces with 2 Tl, edges with 6 Tl, and corners with 12 Tl (Tl–S–Tl 127 to 152°).", "The crystal lies 16 meV per atom above another structure of this formula, one from OQMD in space group Pbcm. That structure has a formation energy of −0.310 eV per atom and 22.5 Å³ per atom, and is listed with 12 atoms in its primitive cell. On its own mesh of k-points, that structure's gap is 1.5 eV in r²SCAN.", "No moments survive from a start with parallel spins.", "The band gap is indirect, from Γ to the zone-boundary point k = (0, 1, 0). The least direct gap lies at Γ. Here k is in the reciprocal axes of the conventional cell.", "Without spin–orbit coupling, a narrow gap in r²SCAN of a compound of Sb, Te, Hg or Tl can be too wide as well as too narrow."]}, "run_times": {"relaxation_and_ground_state": ["The learned potential PET-MAD, first guess at the structure, which DFT may not use (6 atoms): 11 s on 4 vCPUs (Intel Xeon).", "Our DFT code, r²SCAN single point, 3 runs (6 atoms): from 6 s (48 k-points) to 9 s (72 k-points, spin-polarised) on 4 vCPUs (AMD EPYC), summing to 23 s.", "Our DFT code, r²SCAN relaxation, 5 runs (6 atoms): from 5 s (72 k-points, 2 steps) to 19 s (288 k-points, 5 steps) on 4 vCPUs, summing to 45 s.", "Our DFT code, r²SCAN single point with band energies, 2 runs (6 atoms, 72 k-points): 7 s (bands at 10 k-points) and 15 s (bands at 92 k-points) on 4 vCPUs (Intel Xeon).", "Our DFT code, r²SCAN+SOC single point with band energies, 2 runs (6 atoms, 48 k-points): 13 s (bands at 10 k-points) and 14 s (with a search for the band edges over many further k-points) on 4 vCPUs (Intel Xeon Platinum 8488C).", "Together these used 8.5 vCPU-minutes."]}}